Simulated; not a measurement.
{"formula": "Ni3AuN", "space_group": "Cmmm", "property": "plasma frequency and Fermi velocity", "method": {"name": "r²SCAN", "program": "The DFT code and BoltzTraP2 26.3.1", "known_error": "In our tests on 28 metals, its plasma frequencies missed the measured ones by 13% in the median and were mostly too high, most of all in the magnets Fe and FeSn, at 1.7 and 2.6 times the measured."}, "notes": ["BoltzTraP2 interpolated the bands from 295 irreducible k-points. The sums over the Fermi surface are at 300 K, without spin–orbit coupling. The plasma frequency is Drude's, unscreened. All electrons are taken to have one mean free path λ, which isn't calculated. Correlations that make electrons heavier are left out."], "values": {"plasma_frequency_eV": 2.79, "rms_fermi_velocity_1e5_m_per_s": 2.22, "resistivity_times_mean_free_path_1e-16_ohm_m2": 15.1, "lowest_plasma_frequency_eV": 2.29, "highest_plasma_frequency_eV": 3.56, "resistivity_times_mean_free_path_along_best_axis_1e-16_ohm_m2": 9.65, "resistivity_times_mean_free_path_along_worst_axis_1e-16_ohm_m2": 21.1}, "structure": {"cell": {"a": 5.395, "b": 11.012, "c": 3.737}, "sites": [["Ni", "4e", 0.25, 0.25, 0], ["Ni", "4g", 0.2334, 0, 0], ["Ni", "4j", 0, 0.1262, 0.5], ["Au", "4j", 0, 0.3738, 0.5], ["N", "4i", 0, 0.1304, 0]], "relaxed_in": "r²SCAN", "starting_structure": "a calculated one from the Alexandria database"}, "ground_state": {"method": "r²SCAN", "program": "dft", "energy_above_hull_meV_per_atom": 46, "magnetic_order": "none"}, "notes_on_the_results": {"notes": ["The plasma frequency is 3.56 eV along c, 2.34 along a and 2.29 along b, with a root mean square of 2.79. On their own k-mesh, these sums have 0.67 states per eV and atom at the Fermi level.", "The resistivity times λ is 9.65 × 10⁻¹⁶ Ω m² along c, 20.8 along a and 21.1 along b, with a harmonic mean of 15.1.", "The remaining notes are on the crystal's structure and ground state.", "The crystal lies 46 meV per atom above another structure of this formula, one built by analogy with a form of Ni₃CuN, in space group Pm-3m."]}, "run_times": {"this_property": ["r²SCAN single point with band energies (10 atoms, 384 k-points, bands at 115 k-points): 24 s on 4 vCPUs (Intel Xeon).", "r²SCAN single point with band energies, 2 runs (10 atoms, 384 k-points): 19 s (bands at 320 k-points) and 20 s (bands at 295 k-points) on 16 vCPUs (Intel Xeon).", "BoltzTraP2, band interpolation and Boltzmann transport, 2 runs (10 atoms, 7 bands): 4 s (115 irreducible k-points) and 4 s (295 irreducible k-points) on 4 vCPUs (Intel Xeon).", "Together these used 13 vCPU-minutes."]}}